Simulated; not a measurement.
{"material": "amorphous Al₅₈Hf₄₂ oxide", "nominal_atomic_percent": {"Al": 21.4, "Hf": 15.5, "O": 63.1}, "how_its_cells_were_made": "The learned potential PET-MAD-S 1.6 cooled 6 melts of about 102 atoms (starting temperature 3900 to 4500 K) at 86 to 99 K/ps, with its pressure corrected to DFT's, to 45% of their starting temperature, and then to 300 K in a few ps. VASP, in r²SCAN+rVV10 without spin, then relaxed each glass's atoms and volume at 0 K. Springs kept the hot anions from pairing. So fast a quench leaves more disorder than a real glass has, and the composition may really crystallise or unmix.", "cell": "Number 5 of 6. One cell's values scatter about the glass's.", "atoms_in_the_cell": {"Al": 22, "Hf": 16, "O": 65}, "structure": {"method": "A learned potential's quench, last relaxed in r²SCAN+rVV10 by our DFT code.", "cubic_cell_side_angstrom": 10.599, "positions_angstrom": {"Al": [[8.6, 7.62, 4.03], [3.33, 4.94, 9.51], [3.07, 9.39, 5.17], [10.5, 3.5, 6.59], [8.22, 2.28, 5.17], [5.17, 9.18, 8.16], [2.67, 8.01, 0.05], [2.54, 3.69, 4.75], [6.49, 0.89, 7.31], [3.41, 2.34, 1.16], [6.56, 4.29, 9.19], [6.94, 8.6, 1.54], [4.32, 10.21, 0.31], [0.67, 6.1, 5.25], [8.24, 0.53, 2.47], [7.97, 8.77, 6.96], [2.3, 2.48, 7.77], [9.5, 0.74, 7.66], [2.02, 0.11, 2.2], [4.61, 1.81, 8.81], [4.03, 1.59, 5.64], [3.42, 6.53, 4.13]], "Hf": [[2.18, 9.8, 8.07], [0.35, 6.95, 8.25], [7.94, 7.09, 9.45], [8.25, 5.64, 6.4], [6.01, 9.07, 4.65], [5.47, 1.45, 3.03], [0.03, 0.06, 4.96], [7.72, 1.96, 10.44], [5.56, 4.37, 4.17], [5.24, 5.12, 1.09], [0.24, 2.56, 2.25], [8.45, 5.32, 1.64], [9.89, 10.13, 10.49], [10.54, 4.24, 9.57], [0.52, 8.19, 2.67], [2.1, 5.35, 1.66]], "O": [[4.17, 8.05, 4.54], [9.49, 8.33, 9.8], [9.0, 7.35, 7.56], [5.65, 0.2, 8.71], [9.56, 6.37, 4.97], [9.29, 3.87, 2.56], [0.72, 2.98, 8.15], [2.84, 9.51, 1.02], [0.33, 0.07, 8.72], [5.6, 9.6, 1.25], [7.09, 4.23, 0.32], [5.11, 5.15, 9.59], [6.66, 5.26, 2.66], [1.57, 8.25, 9.24], [4.02, 5.8, 2.65], [4.29, 1.37, 10.54], [4.36, 0.06, 4.8], [1.19, 7.18, 6.54], [6.71, 8.28, 8.33], [6.3, 2.58, 9.04], [6.8, 10.58, 3.63], [3.67, 0.94, 2.36], [6.51, 5.23, 5.58], [1.35, 7.17, 1.16], [1.92, 9.37, 3.68], [1.88, 3.8, 3.07], [4.98, 3.26, 1.99], [1.64, 6.59, 3.79], [9.06, 1.24, 3.94], [9.38, 6.96, 2.48], [8.99, 3.08, 9.51], [9.33, 5.75, 10.3], [3.83, 9.09, 6.94], [9.45, 1.36, 1.14], [1.02, 1.13, 3.51], [1.67, 10.08, 6.12], [2.5, 2.37, 6.03], [9.32, 9.89, 6.62], [7.98, 1.58, 6.82], [3.53, 3.4, 8.58], [3.25, 4.06, 0.54], [3.49, 6.42, 0.22], [6.68, 2.66, 4.36], [0.46, 9.81, 1.53], [6.98, 1.55, 1.67], [7.51, 7.8, 5.53], [7.01, 8.03, 3.2], [10.39, 1.65, 6.27], [3.68, 5.09, 5.07], [8.46, 0.48, 9.24], [5.1, 1.87, 6.92], [2.99, 0.97, 8.31], [10.08, 5.09, 7.61], [0.63, 4.18, 0.85], [9.75, 9.02, 4.04], [8.92, 3.8, 5.77], [1.7, 1.68, 1.08], [1.64, 5.5, 9.1], [4.19, 2.74, 4.32], [6.53, 9.9, 6.46], [3.95, 9.05, 9.5], [8.34, 9.68, 1.36], [7.44, 5.43, 8.28], [1.04, 4.4, 5.53], [6.94, 7.05, 0.61]]}}, "density": {"method": "The volume that VASP's r²SCAN+rVV10 gave after the learned potential's quench.", "known_error": "It was 4% from the measured density (root mean square) in 45 oxide glasses and dense films.", "g_per_cm3": 6.26}, "thermal_conductivity": {"method": "Calculated by the harmonic theory of Allen and Feldman, in r²SCAN+rVV10 without spin, by our plane-wave PAW DFT code. That relaxed the cell's atoms again at its volume, to 0.003 eV/Å, and found its force constants by perturbation theory, at 500 eV and Γ. They were interpolated to 4×4×4 wavevectors, with the long-ranged forces of the Born charges. A mode's diffusivity sums its couplings to the others by the heat flux, and we gave that sum's delta function a Gaussian's standard deviation of 1.3 meV, which is four spacings of the lower half of the modes. The modes have Bose–Einstein statistics, and the structure is frozen at every temperature. Anharmonicity, the long free paths of sound waves, any electrons' heat and a film's interfaces are left out.", "known_error": "It usually reads low, and it failed its check on films. For about 55 bulk oxide glasses at room temperature, it gave a median 0.8 of the measured value, and 0.65 to 1.1 for eight in ten. About a quarter of those were measured as diffusivities, which we multiplied by our own heat capacities. For 19 oxide and nitride films the median was 0.8 too, but that range was 0.5 to 1.6, and it predicted the changes between one laboratory's films no better than assuming none. In–Zn and In–Ga–Zn oxides read 0.45 to 0.75, and no oxide of Hf or Zr could be checked. Other temperatures are nearly unchecked, and the cold values can be much lower still, as Si₃N₄'s was at 100 K.", "at_300_k_w_per_m_k": 0.915, "along_x_y_and_z_at_300_k_w_per_m_k": [0.953, 0.921, 0.871], "by_temperature_w_per_m_k": {"100 K": 0.371, "150 K": 0.56, "200 K": 0.712, "250 K": 0.829, "300 K": 0.915, "400 K": 1.03, "500 K": 1.09, "600 K": 1.13}}, "dielectric_response": {"method": "Perturbation theory in r²SCAN+rVV10 by our DFT code, on a shifted 2×2×2 mesh, with the ions' part from the harmonic modes at Γ. One soft mode can dominate that part in a cell.", "known_error": "These weren't themselves checked against measurements. In 356 oxide cells both constants were a median 2% above those of a method in VASP, whose static constant erred by about 25% against measured oxides. That one was 1.6 to 1.8 times too high for five of nine films with much La or Zr, and only 0.4 to 0.6 of the four highest measured constants, those of Nb₂O₅, SrTa₂O₆, LaLuO₃ and a bismuth borate.", "electronic_dielectric_constant": 3.52, "static_dielectric_constant": 14.0, "mean_born_charges_e": {"Al": 2.91, "Hf": 4.78, "O": -2.16}}, "run_times": ["r²SCAN+rVV10 relaxation, perturbation theory with a field and Allen–Feldman sums in our DFT code (103 atoms): 632 s on 16 vCPUs (AMD EPYC)."]}